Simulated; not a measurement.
{"formula": "FrK2Br3", "space_group": "P-3m1", "property": "spin–orbit splittings at the band edges", "method": {"name": "r²SCAN with spin–orbit coupling", "program": "dft", "known_error": "In our tests on 11 semiconductors with no atom heavier than tellurium, r²SCAN's split-off energies were typically 5% under the measured ones (in Carrier and Wei, arXiv:cond-mat/0403409), while its gaps are usually too narrow, and its spin splittings have had only one test against measurement (Sakano et al., arXiv:1205.3005)."}, "notes": ["The bands, and so the gap, were made self-consistent with spin–orbit coupling, with no atom moved.", "The crystal has an inversion, which with time reversal keeps every level twofold, so no band's spins are split.", "The remaining notes are on the crystal's structure and ground state.", "Rough estimates, from structures that learned potentials relaxed, put some other structures of this formula higher, and DFT didn't calculate them.", "Nearly all the compounds of Fr from which the hull is built are copies of like elements' compounds, so a missing competing phase is likelier than usual.", "The gap of a halide in r²SCAN+rVV10 is typically 25 to 35% too narrow, by our tests.", "With spin–orbit coupling a gap in r²SCAN+rVV10 is usually too narrow, so it needn't be nearer the real one than the gap without."], "caution": "Some of these results are doubtful; see the notes after them.", "values": {"r²SCAN_gap_without_the_coupling_eV": 4.68, "r²SCAN_gap_with_the_coupling_eV": 4.52, "valence_top_at": "Γ", "conduction_bottom_at": "Γ", "valence_spin_splitting_meV": 0, "valence_spin_splitting_coefficient_α_eV_Å": 0, "conduction_spin_splitting_meV": 0, "conduction_spin_splitting_coefficient_α_eV_Å": 0}, "structure": {"cell": {"a": 4.764, "c": 12.02}, "sites": [["Fr", "1a", 0, 0, 0], ["K", "2d", "1/3", "2/3", 0.3485], ["Br", "1b", 0, 0, 0.5], ["Br", "2d", "1/3", "2/3", 0.8023]], "relaxed_in": "r²SCAN+rVV10", "starting_structure": "a guess, made by putting other elements into another crystal's structure, with its cell estimated from like compounds, by learned potentials and a fit to DFT's volumes"}, "ground_state": {"method": "r²SCAN+rVV10", "program": "dft", "energy_above_hull_meV_per_atom": 29, "magnetic_order": "none"}, "notes_on_the_results": {"notes": ["Without the coupling, the valence edge at Γ has three levels within 56 meV. With it, the second pair of levels there lies 55 meV lower than the first, and the third 324 meV lower. The closest fit to one threefold level has a split-off energy of 292 meV. That doesn't count as a value, since without the coupling another level lies only 247 meV beyond them, and may be among those pairs.", "Without the coupling, the conduction edge isn't a threefold level that lies clear of the other bands, so it gets no split-off energy."]}, "run_times": {"this_property": ["r²SCAN single point, 2 runs (6 atoms): 7 s (192 k-points) and 9 s (50 k-points) on 4 vCPUs (Intel Xeon).", "r²SCAN single point with band energies, 2 runs (6 atoms, 50 k-points): 10 s (bands at 3 k-points) and 13 s (bands at 51 k-points) on 4 vCPUs (Intel Xeon).", "r²SCAN+SOC single point with band energies (6 atoms, 50 k-points, with a search for the band edges over many further k-points): 34 s on 16 vCPUs (Intel Xeon).", "Together these used 12 vCPU-minutes."]}}